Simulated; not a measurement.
{"formula": "ScPt2", "space_group": "I4_1/amd", "property": "Bader charges", "method": {"name": "r²SCAN, with Bader's analysis of the density", "program": "our DFT code", "known_error": "In our tests on over 100 crystals, our DFT code's and VASP's mean charges of an element differed by 0.01 e in the median, and by about 0.3 e at most, in perchlorates, where our DFT code's match a calculation with all the electrons."}, "notes": ["Sites are numbered by element in the order of the structure's list, and are given only where an element's atoms differ by 0.05 e or more.", "A Bader charge is not an oxidation state: in a salt it's usually smaller, and in an alloy it also counts how the atoms share the space.", "Our own script averages the atoms' charges, and gives any maximum of the density on a bond between two like atoms of a non-metal or metalloid to those atoms.", "Electrons between the atoms, as in an electride, count as an atom's unless the density has a maximum there.", "The values leave out spin–orbit coupling."], "values": {"mean_charges_e": {"Sc": 1.68, "Pt": -0.84}, "charges_of_unlike_sites_e": {"Pt1": -0.66, "Pt2": -1.02}, "mean_basin_volumes_Å3": {"Sc": 9.6, "Pt": 19.7}}, "structure": {"origin_choice": 2, "cell": {"a": 3.963, "c": 24.909}, "sites": [["Sc", "8e", 0, 0.25, 0.2982], ["Pt", "8e", 0, 0.25, 0.1242], ["Pt", "8e", 0, 0.25, 0.7912]], "relaxed_in": "r²SCAN", "starting_structure": "a calculated one, made by putting other elements into a structure from the Materials Project or the Crystallography Open Database and relaxing it with the learned potential PET-OMat"}, "ground_state": {"method": "r²SCAN", "program": "our DFT code", "energy_above_hull_meV_per_atom": 0, "magnetic_order": "none"}, "run_times": {"this_property": ["Our DFT code, r²SCAN single point with Bader charges (12 atoms, 484 k-points): 32 s on 4 vCPUs (AMD EPYC)."]}}